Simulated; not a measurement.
{"formula": "Ni2CoV2O8", "space_group": "Cmce", "property": "band gap", "method": {"name": "HSE06, without phonons or spin–orbit coupling", "program": "dft", "known_error": "In our tests on 44 magnetic insulators of 3d metals, HSE06 missed the measured gap, mostly an edge of absorption, by 0.7 eV on average, and was usually too wide."}, "notes": ["Excitations within a partly filled d shell can absorb light far below this gap.", "Coordinates of k are in the reciprocal axes of the conventional cell.", "The remaining notes are on the crystal's structure and ground state.", "r²SCAN+U can choose the wrong magnetic order, or give one to a crystal that really has none."], "caution": "The crystal's structure or ground state is in some doubt; see the notes after the results.", "values": {"band_gap_eV": 3.35, "gap_type": "direct", "valence_top_at": "Γ", "conduction_bottom_at": "Γ", "least_direct_gap_eV": 3.35, "sizes_of_the_largest_moments_within_atomic_spheres_μB": {"Co": 2.6, "Ni": 1.7}}, "structure": {"cell": {"a": 5.971, "b": 11.384, "c": 8.273}, "sites": [["Ni", "8e", 0.25, 0.1303, 0.25], ["Co", "4a", 0, 0, 0], ["V", "8f", 0, 0.1247, 0.6177], ["O", "8f", 0, 0.0006, 0.7523], ["O", "8f", 0, 0.2481, 0.2291], ["O", "16g", 0.2311, 0.1194, 0.4982]], "relaxed_in": "r²SCAN+U (U = 2.4 eV on Ni, 2.3 eV on Co and 1 eV on V)", "starting_structure": "a guess, made by putting other elements into another crystal's structure, and relaxing or resizing it with learned potentials"}, "ground_state": {"method": "r²SCAN+U", "program": "dft", "energy_above_hull_meV_per_atom": 0, "band_gap_eV": 2.54, "magnetic_order": "ferromagnetic", "kind_of_order_is_decided_in_this_method": false}, "notes_on_the_results": {"notes": ["Both edges belong to the minority spin.", "The valence bands are as high at the zone-boundary point k = (0, 1, 0), to within 0.01 eV.", "The remaining notes are on the crystal's structure and ground state.", "The magnetic order is undecided, since the lowest states are too close to rank with confidence."]}, "run_times": {"this_property": ["HSE06 single point with band energies (26 atoms, 32 k-points, bands at 4 k-points, spin-polarised): 1.8 min on 16 vCPUs (AMD EPYC)."]}}